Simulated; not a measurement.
{"formula": "Y3PdGa12", "space_group": "P4/mmm", "property": "orbital make-up of the electronic states", "method": {"name": "r²SCAN, with Löwdin's projections of the states", "program": "our DFT code", "known_error": "In our tests on 61 crystals, our DFT code and VASP agreed within 0.05 eV on a centre and 1 point on a share nine times in ten, but another choice of orbitals often changes a share by 10 to 60% of itself, and typically moves a centre by 0.1 eV, or by 0.3 for an early metal's d and 0.7 for a metal's p."}, "notes": ["Our DFT code projects the states on free atoms' orbitals, made orthogonal by Löwdin's method, and our own script averages over energy, so counts and shares are approximate.", "A shell's centre is the mean energy of the middle 80% of its filled states, over all its element's atoms, and its marks are the means around their 10% and 90% points. Its count includes its share of the bonds, so a formally empty shell has one too.", "Energies are from the Fermi level, and states are counted down to −12 eV, or −17 for Y 4d, Ga 4s and Ga 4p. A shell may have gaps between its marks, so its centre is a mean and needn't be a level. Weight in a distant band can pull a mark far out, and the centre too.", "Densities of states are of both spins, and are converged to about 5%, except beside narrow peaks and in dips. Those at the Fermi level are averaged over about 0.1 eV, so beside a steep edge they take in its tail.", "The rest of the states lies in shells that aren't named, such as most elements' outer s, or in no orbital, as between the atoms. Most metals' empty p shells aren't projected on, so their neighbours' counts and shares take in part of that weight.", "The d shell of Y is wide enough to take in part of the neighbours' states, so its weight in the filled states and at the Fermi level can be too high."], "structure": {"cell": {"a": 4.188, "c": 16.8}, "sites": [["Y", "1a", 0, 0, 0], ["Y", "2g", 0, 0, 0.2619], ["Pd", "1b", 0, 0, 0.5], ["Ga", "1c", 0.5, 0.5, 0], ["Ga", "1d", 0.5, 0.5, 0.5], ["Ga", "2h", 0.5, 0.5, 0.2427], ["Ga", "4i", 0, 0.5, 0.1296], ["Ga", "4i", 0, 0.5, 0.3945]], "relaxed_in": "r²SCAN", "starting_structure": "a calculated one from the Alexandria database"}, "values": {"filled_shells": {"Y 4d": {"electrons_per_atom": 2.4, "centre_eV": -2.67, "lower_mark_eV": -6.7, "upper_mark_eV": -0.5}, "Pd 4d": {"electrons_per_atom": 9.3, "centre_eV": -3.55, "lower_mark_eV": -5.5, "upper_mark_eV": -1.8}, "Ga 4s": {"electrons_per_atom": 1.1, "centre_eV": -6.08, "lower_mark_eV": -9.6, "upper_mark_eV": -1.7}, "Ga 4p": {"electrons_per_atom": 1.9, "centre_eV": -3.58, "lower_mark_eV": -8.4, "upper_mark_eV": -0.7}}, "states_at_the_fermi_level_per_eV_per_atom": 0.35, "mean_states_per_eV_per_atom_in_ranges_from_the_fermi_level": {"−1.5 to 0 eV": 0.4, "−0.3 to 0 eV": 0.37, "0 to 0.3 eV": 0.38, "0 to 1.5 eV": 0.34}, "shares_at_the_fermi_level_percent": {"Ga 4p": 52, "Y 4d": 23, "Ga 4s": 17, "Pd 4d": 5, "the rest": 3}, "states_at_the_fermi_level_per_eV_per_atom_of_its_element": {"Y 4d": 0.44, "Pd 4d": 0.27, "Ga 4s": 0.081, "Ga 4p": 0.24}}, "ground_state": {"method": "r²SCAN", "program": "our DFT code", "energy_above_hull_meV_per_atom": 102, "magnetic_order": "none"}, "notes_on_the_results": {"notes": ["Within 1.5 eV of the Fermi level the density of states, per eV and atom and averaged over about 0.1 eV, is highest (0.53) at the upper end of that range. Within 1.5 eV of the Fermi level it is lowest (0.23) at +0.55 eV."]}, "run_times": {"this_property": ["Our DFT code, r²SCAN single point with density of states (16 atoms, 243 k-points, 1,024-point k-mesh for the density of states): 51 s on 16 vCPUs (Intel Xeon)."]}}